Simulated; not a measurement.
{"formula": "BaAg(SeO4)2", "space_group": "P-1", "property": "electronic permittivity and Born charges", "method": {"name": "HSE06 perturbation theory, with the ions held, on the structure from r²SCAN, in its magnetic order", "program": "dft", "known_error": "In our tests of HSE06 on 15 magnetic insulators, beside four in which it gave no value or didn't finish, the electronic permittivity was typically 6% from the measured one, and no crystal's mean error was much over 10%, except in two compounds of Eu, whose values were 20 and 51% too high, but no tested crystal had a moment on a 4d or 5d metal."}, "notes": ["The indices and the reflectance, at normal incidence, hold well below the gap and above the vibrations, and the polarisability is by Clausius and Mossotti's relation. A single permittivity is a mean over directions, and the single index and the reflectance follow from the mean electronic permittivity. The principal indices are listed lowest first, and the birefringence is their spread.", "Tensors have x along a and y in the plane of a and b, and a Born tensor is that of the atom at its site's listed position, with a row for each direction of the field. An element's sites are numbered in the structure's order.", "The structure's stability wasn't tested in HSE06.", "The remaining notes are on the crystal's structure and ground state.", "r²SCAN can choose the wrong magnetic order, or give one to a crystal that really has none."], "caution": "Some of these results are doubtful; see the notes after them.", "structure": {"cell": {"a": 5.097, "b": 5.126, "c": 8.134, "alpha": 87.09, "beta": 72.43, "gamma": 61.32}, "sites": [["Ag", "1a", 0, 0, 0], ["Ba", "1g", 0, 0.5, 0.5], ["Se", "2i", 0.4825, 0.7684, 0.2409], ["O", "2i", 0.1607, 0.2617, 0.8198], ["O", "2i", 0.2298, 0.0632, 0.1695], ["O", "2i", 0.354, 0.8341, 0.4548], ["O", "2i", 0.4935, 0.4593, 0.1896]], "relaxed_in": "r²SCAN", "starting_structure": "a calculated one from the Alexandria database"}, "values": {"electronic_permittivity": 3.48, "refractive_index": 1.87, "principal_refractive_indices": [1.702, 1.9, 1.985], "birefringence": 0.284, "reflectance_below_the_gap": 0.091, "electronic_polarisability_Å3_per_formula_unit": 19.1, "electronic_permittivity_tensor": [[3.92, 0.13, 0.04], [0.13, 3.12, -0.32], [0.04, -0.32, 3.4]], "born_charges_e": [{"site": "Ag", "mean": 2.46, "tensor": [[3.1, 0.68, -0.03], [-0.12, 1.96, -0.24], [0.14, -0.34, 2.32]]}, {"site": "Ba", "mean": 2.81, "tensor": [[2.74, 0.03, -0.02], [0.07, 2.75, -0.37], [-0.06, -0.03, 2.95]]}, {"site": "Se", "mean": 3.67, "tensor": [[4.33, -1.05, 0.14], [0.59, 3.24, -0.24], [-0.32, -0.51, 3.45]]}, {"site": "O1", "mean": -1.67, "tensor": [[-2.49, -0.17, 0.62], [-0.43, -1.11, 0.43], [0.72, 0.36, -1.41]]}, {"site": "O2", "mean": -1.61, "tensor": [[-1.93, 0.86, -0.77], [0.35, -1.47, 0.23], [-0.65, 0.44, -1.42]]}, {"site": "O3", "mean": -1.59, "tensor": [[-1.43, 0.16, -0.05], [-0.11, -1.31, 0.09], [0.05, -0.01, -2.03]]}, {"site": "O4", "mean": -1.44, "tensor": [[-1.39, -0.16, 0.08], [-0.37, -1.71, -0.21], [0.16, -0.09, -1.23]]}]}, "ground_state": {"method": "r²SCAN", "program": "dft", "energy_above_hull_meV_per_atom": 46, "magnetic_order": "antiferromagnetic", "kind_of_order_is_decided_in_this_method": false}, "notes_on_the_results": {"notes": ["Where the gap without exact exchange is narrow or closed, as it is here, HSE06's electronic permittivity can be far off.", "The remaining notes are on the crystal's structure and ground state.", "The crystal's relaxation began in space group R-3 with 12 atoms in the primitive cell, and didn't keep that symmetry.", "The magnetic order is undecided, since the lowest states are too close to rank with confidence.", "Without a U, the gap in r²SCAN of a compound with moments on an open d shell can be several times too narrow."]}, "run_times": {"this_property": ["HSE06 single point (24 atoms, 24 k-points, spin-polarised): 56 s on 16 vCPUs (Intel Xeon).", "HSE06 DFPT permittivity and Born charges with their ground state (24 atoms, 24 k-points, further k-points of its own for the field's response, spin-polarised): 14 min on 32 vCPUs (Intel Xeon).", "Together these used 7.6 vCPU-hours."]}}